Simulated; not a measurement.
{"formula": "MnAuSb", "space_group": "F-43m", "property": "orbital make-up of the electronic states", "method": {"name": "r²SCAN, with Löwdin's projections of the states", "program": "our DFT code", "known_error": "In our tests on 61 crystals, our DFT code and VASP agreed within 0.05 eV on a centre and 1 point on a share nine times in ten, but another choice of orbitals often changes a share by 10 to 60% of itself, and typically moves a centre by 0.1 eV, or by 0.3 for an early metal's d and 0.7 for a metal's p."}, "notes": ["Our DFT code projects the states on free atoms' orbitals, made orthogonal by Löwdin's method, and our own script averages over energy, so counts and shares are approximate.", "A shell's centre is the mean energy of the middle 80% of its filled states, over all its element's atoms, and its marks are the means around their 10% and 90% points. Its count includes its share of the bonds, so a formally empty shell has one too.", "Energies are from the Fermi level, and states are counted down to −12 eV, or −17 for Sb 5s and Sb 5p. A shell may have gaps between its marks, so its centre is a mean and needn't be a level. Weight in a distant band can pull a mark far out, and the centre too.", "Densities of states are of both spins, and are converged to about 5%, except beside narrow peaks and in dips. Those at the Fermi level are averaged over about 0.1 eV, so beside a steep edge they take in its tail.", "The rest of the states lies in shells that aren't named, such as most elements' outer s, or in no orbital, as between the atoms. Most metals' empty p shells aren't projected on, so their neighbours' counts and shares take in part of that weight.", "These states are calculated without spin–orbit coupling, which would split Au 5d and Sb 5p.", "The remaining notes are on the crystal's structure and ground state.", "A crystal with this formula and space group has been made, but this one began from another, predicted structure, and needn't have the same arrangement of atoms.", "r²SCAN can give a metal moments that are too large, or that the real one lacks, and can choose the wrong order.", "r²SCAN's large moments on Mn made several metals' volumes over 5% too large in our tests."], "values": {"filled_shells": {"Mn 3d": {"electrons_per_atom": 5.6, "centre_eV": -3.26, "lower_mark_eV": -5.1, "upper_mark_eV": -1.3}, "Au 5d": {"electrons_per_atom": 9.7, "centre_eV": -4.65, "lower_mark_eV": -5.6, "upper_mark_eV": -2.8}, "Sb 5s": {"electrons_per_atom": 1.8, "centre_eV": -9.66, "lower_mark_eV": -10.8, "upper_mark_eV": -3.7}, "Sb 5p": {"electrons_per_atom": 3.8, "centre_eV": -3.38, "lower_mark_eV": -6.1, "upper_mark_eV": -0.8}}, "states_at_the_fermi_level_per_eV_per_atom": 0.33, "mean_states_per_eV_per_atom_in_ranges_from_the_fermi_level": {"−1.5 to 0 eV": 0.47, "−0.3 to 0 eV": 0.4, "0 to 0.3 eV": 0.31, "0 to 1.5 eV": 0.59}, "shares_at_the_fermi_level_percent": {"Sb 5p": 36, "Mn 3d": 29, "Au 5d": 9, "Sb 5s": 2, "the rest": 24}, "states_at_the_fermi_level_per_eV_per_atom_of_its_element": {"Mn 3d": 0.29, "Au 5d": 0.087, "Sb 5s": 0.023, "Sb 5p": 0.36}}, "structure": {"cell": {"a": 6.336}, "sites": [["Mn", "4a", 0, 0, 0], ["Au", "4c", 0.25, 0.25, 0.25], ["Sb", "4d", 0.75, 0.75, 0.75]], "relaxed_in": "r²SCAN", "starting_structure": "a calculated one from the Open Quantum Materials Database"}, "ground_state": {"method": "r²SCAN", "program": "our DFT code", "energy_above_hull_meV_per_atom": 115, "magnetic_order": "ferromagnetic"}, "notes_on_the_results": {"notes": ["Within 1.5 eV of the Fermi level the density of states, per eV and atom and averaged over about 0.1 eV, is highest (1.19) at +1.20 eV. Within 1.5 eV of the Fermi level it is lowest (0.29) at +0.50 eV.", "The remaining notes are on the crystal's structure and ground state.", "Another structure of this formula, a measured one (COD 1510238) in space group F-43m too but with its atoms arranged differently, lies 80 meV per atom below the crystal."]}, "run_times": {"this_property": ["Our DFT code, r²SCAN single point with density of states (3 atoms, 10×10×10 k-mesh, 18×18×18 k-mesh for the density of states, spin-polarised): 74 s on 4 vCPUs (Intel Xeon)."]}}